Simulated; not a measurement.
{"formula": "Au6ZnGa2", "space_group": "C2/m", "property": "Mössbauer parameters", "of": {"nucleus": "197Au"}, "method": {"name": "r²SCAN", "program": "dft", "known_error": "Those of linear gold(I) were 11 to 38% too small, and those of square-planar gold(III) up to 1.9 mm/s off, most of all where the measured one is near zero."}, "notes": ["Spin–orbit coupling is left out, which can move the gradients at and beside Au. In our tests it moved some heavy elements' by next to nothing, and Bi's in Bi₂Se₃ by over half.", "The line was fitted to shifts from −1.47 to +2.45 mm/s, so one outside that range may be further off."], "structure": {"cell": {"a": 11.859, "b": 4.15, "c": 7.673, "beta": 116.22}, "sites": [["Au", "4i", 0.048, 0, 0.3617], ["Au", "4i", 0.2948, 0, 0.4092], ["Au", "4i", 0.4049, 0, 0.1096], ["Zn", "2a", 0, 0, 0], ["Ga", "4i", 0.2059, 0, 0.7917]], "relaxed_in": "r²SCAN", "starting_structure": "a calculated one from the Alexandria database"}, "values": {"sites": {"Au1": {"isomer_shift_mm_per_s": null, "quadrupole_splitting_mm_per_s": -1.24, "Vzz_1e21_V_per_m2": -11.7, "asymmetry": 0.13, "Vzz_axis": "at 48° to its shortest bond (to Zn)"}, "Au2": {"isomer_shift_mm_per_s": null, "quadrupole_splitting_mm_per_s": 1.08, "Vzz_1e21_V_per_m2": 10.0, "asymmetry": 0.34, "Vzz_axis": "at 65° to its shortest bond (to Ga)"}, "Au3": {"isomer_shift_mm_per_s": null, "quadrupole_splitting_mm_per_s": 0.94, "Vzz_1e21_V_per_m2": 8.21, "asymmetry": 0.71, "Vzz_axis": "at 74° to its shortest bond (to Ga)"}}}, "ground_state": {"method": "r²SCAN", "program": "dft", "energy_above_hull_meV_per_atom": 79, "magnetic_order": "none"}, "notes_on_the_results": {"notes": ["The parameters are for atoms at rest. Velocities are for the γ ray of 77.3 keV. The splitting has the sign of eQVzz, for the ground level's tabulated quadrupole moment Q of +547 mb (Stone, IAEA, INDC(NDS)-0833, 2021). A site's number counts its element's sites in the structure's order.", "At Au1 the isomer shift comes out as +1.94 mm/s.", "At Au2 the isomer shift comes out as +2.37 mm/s.", "At Au3 the isomer shift comes out as +3.32 mm/s.", "By Löwdin's projections in the DFT code, Au1's d orbitals hold 9.73 electrons, and dxy + dx²−y² − (dxz + dyz)/2 − dz² is +0.05, with z along the axis of Vzz; Au2's d orbitals hold 9.69 electrons, and dxy + dx²−y² − (dxz + dyz)/2 − dz² is −0.04, with z along the axis of Vzz; Au3's d orbitals hold 9.69 electrons, and dxy + dx²−y² − (dxz + dyz)/2 − dz² is −0.02, with z along the axis of Vzz. These counts move charge from anions to cations, so they compare only between sites with like neighbours, and to about 0.03 electron. A positive imbalance makes Vzz more positive, but uneven p orbitals, which aren't counted, often outweigh it.", "The isomer shift is against a source in Pt, from the density at the nucleus by a straight line that is fitted to the measured shifts of 12 sites. It misses those by nearly a fifth of their range, so the shift isn't given as a value."]}, "run_times": {"this_property": ["r²SCAN single point with electric field gradients (9 atoms, 2,400 k-points): 87 s on 16 vCPUs (Intel Xeon).", "r²SCAN single point with electric field gradients on a coarser k-mesh as a check (9 atoms, 1,280 k-points): 57 s on 16 vCPUs (Intel Xeon).", "r²SCAN single point (9 atoms, 525 k-points): 27 s on 16 vCPUs (Intel Xeon).", "Together these used 46 vCPU-minutes."]}}